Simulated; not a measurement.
{"material": "amorphous Hf₅₂Al₄₈ oxynitride with 20% N", "family": "amorphous high-κ oxides", "design": {"base": "Al", "second": "Hf", "second_percent": 52, "third": null, "third_percent": 0, "fourth": null, "fourth_percent": 0, "nitrogen": 20}, "nominal_atomic_percent": {"Al": 18.46, "Hf": 20.0, "N": 12.31, "O": 49.23}, "method": "The learned potential PET-MAD-S 1.6 cooled 6 melts of about 98 atoms (starting temperature 4100 to 4400 K) at 91 to 97 K/ps, with its pressure corrected to DFT's, to 45% of their starting temperature, and then to 300 K in a few ps. r²SCAN+rVV10 then relaxed each glass's atoms and volume at 0 K. Springs kept the hot anions from pairing. So fast a quench leaves more disorder than a real glass has, and the composition may really crystallise or unmix. VASP then calculated the cells in r²SCAN+rVV10 at one k-point, without spin. A cell counts as relaxed if no force is over 0.15 eV/Å. A learned potential proposes how the ions follow a strain or a field, and directions in which it slides are pinned. That can leave one cell's modulus a fifth too high. The moduli are Voigt's averages, an upper bound. Neighbours are counted within 1.32 times the cation's usual distance to its three nearest anions, and their means are over the cations. The mean bond length averages each kind of bond's median. The formation energy is from the elements' crystals and molecules, whose runs had their own cutoff and k-meshes, with no correction. The electrons' responses are plain r²SCAN's. The spectrum is of independent electrons on a finer mesh, with the empty bands raised by HSE06's shift. Tauc's line is fitted where α is 30,000 to 200,000 per cm, and no gap is given where it ends well below the cells' lowest transitions. The index is at 633 nm, from ε∞ in a finite field, with that spectrum's dispersion.", "check_against_measurements": {"summary": "Against measurements on dense films and bulk glasses of oxides and oxynitrides, this method's mean error, and its root-mean-square error in a change, were: density 1% low and 5% (45 cases); Young's modulus 18% low and 21% (29 cases); index 1% high and 3% (34 cases); dielectric constant κ 3% low and 37% (76 cases); Tauc gap 13% low and 23% (31 cases, and 1 with no value). Over amorphous materials of all sorts, they were 1% high and 2% for 50 bond lengths, and 1% high and 13% for 53 coordination numbers. No formation energy or thermal conductivity was compared.", "properties": {"density": {"bar": "met", "least_change_taken_as_resolved": "12%"}, "Young's modulus": {"bar": "missed, with an error in a change of 21% (23% among films), against a bar of 11% and 64% for predicting no change", "least_change_taken_as_resolved": "26%"}, "refractive index": {"bar": "missed, with an error in a change of 4.1% among films, against a bar of 3.5% and 19% for predicting no change", "least_change_taken_as_resolved": "7%"}, "dielectric constant κ": {"bar": "missed, with an error in a change of 37% (45% among films), against a bar of 15% and 90% for predicting no change", "least_change_taken_as_resolved": "57%"}, "Tauc gap": {"bar": "missed, with an error in a change of 23%, against a bar of 9% and 39% for predicting no change", "least_change_taken_as_resolved": "26%"}, "mean bond length": {"bar": "missed, with an error in a change of 2.7% among films, against a bar of 2% and 22% for predicting no change", "least_change_taken_as_resolved": "4%"}, "mean coordination number": {"bar": "missed, with an error in a change of 13% (15% among films), against a bar of 10% and 69% for predicting no change", "least_change_taken_as_resolved": "17%"}}}, "density_g_per_cm3": {"mean": 7.094, "standard_error": 0.099, "cells": 6}, "youngs_modulus_gpa": {"mean": 169.416, "standard_error": 6.983, "cells": 5}, "refractive_index": {"mean": 2.04, "standard_error": 0.018, "cells": 4}, "static_dielectric_constant": {"mean": 15.261, "standard_error": 1.008, "cells": 4}, "tauc_gap_ev": {"mean": 4.245, "standard_error": 0.205, "cells": 4}, "mean_coordination": {"mean": 5.298, "standard_error": 0.037, "cells": 6}, "mean_bond_length_angstrom": {"mean": 1.999, "standard_error": 0.002, "cells": 6}, "formation_energy_ev_per_atom": {"mean": -3.067, "standard_error": 0.012, "cells": 6}, "reuss_lower_bound_on_youngs_modulus_gpa": 160.564, "neighbours": {"Al": {"N": {"number": 0.907, "median_distance_angstrom": 1.872}, "O": {"number": 3.62, "median_distance_angstrom": 1.829}}, "Hf": {"N": {"number": 1.487, "median_distance_angstrom": 2.119}, "O": {"number": 4.521, "median_distance_angstrom": 2.109}}, "N": {"Al": {"number": 1.361, "median_distance_angstrom": 1.872}, "Hf": {"number": 2.417, "median_distance_angstrom": 2.119}}, "O": {"Al": {"number": 1.358, "median_distance_angstrom": 1.829}, "Hf": {"number": 1.837, "median_distance_angstrom": 2.109}}}, "spectrum": {"note": "Near and below the gap it includes the defect states that so fast a quench leaves.", "photon_energy_ev": [3.2, 3.7, 4.2, 4.7, 5.2, 5.7, 6.2, 6.7, 7.2], "epsilon_2": [0.0, 0.0, 0.015, 0.162, 0.673, 1.351, 2.232, 3.035, 3.601]}, "notes_on_the_results": {"remarks": ["Cell 6 gave no elastic constants. They came out unstable, which this method's noise can cause.", "HSE06's highest filled and lowest empty levels at Γ, which may be a defect's, lie 4.48, 4.12, 4.12, 4.73 eV apart in the cells. It puts the six levels on each side of the gap 0.93 eV further apart, on average, than r²SCAN does.", "Tauc's line is fitted to the cells' mean r²SCAN spectrum of independent electrons, raised by that much, where α is 30,000 to 200,000 cm⁻¹. α first reaches 10,000 cm⁻¹ at 4.65 eV and 100,000 cm⁻¹ at 5.40 eV.", "The cells' own indices are 2.023, 2.046, 2.086, 2.003, and those cells' mean density is 7.007 g/cm³."]}, "run_times": ["melt and quench on the learned potential PET-MAD-S 1.6 (with VASP's single points, to correct its pressure), 6 runs (96 to 99 atoms): 4,025 to 8,210 s each on 4 vCPUs (AMD EPYC, Intel Xeon).", "r²SCAN+rVV10 relaxation in VASP, 6 runs (96 to 99 atoms): 289 to 477 s each on 16 vCPUs (AMD EPYC, Intel Xeon).", "r²SCAN response to a field in VASP, 4 runs (96 to 99 atoms): 1,028 to 2,594 s each on 16 vCPUs (AMD EPYC).", "r²SCAN+rVV10 force constants in VASP, 4 runs (96 to 99 atoms): 517 to 1,571 s each on 16 vCPUs (AMD EPYC, Intel Xeon).", "r²SCAN+rVV10 elastic constants in VASP, 5 runs (96 to 99 atoms): 675 to 1,936 s each on 16 vCPUs (AMD EPYC, Intel Xeon).", "HSE06 levels in VASP, 4 runs (96 to 99 atoms): 140 to 217 s each on 16 vCPUs (AMD EPYC, Intel Xeon).", "r²SCAN optical spectrum in VASP, 4 runs (96 to 99 atoms): 424 to 944 s each on 16 vCPUs (AMD EPYC, Intel Xeon).", "r²SCAN+rVV10 elastic constants in VASP, with no result: 1,839 s on 16 vCPUs (AMD EPYC)."]}